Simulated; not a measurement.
{"formula": "SrS4O13", "space_group": "C2/c", "property": "point defect", "of": {"defect": "O vacancy", "site": ["O", "8f", 0.006, 0.2611, 0.9577]}, "method": {"name": "r²SCAN supercell at one k-point, searched from several starting structures in PBEsol, corrected for its size, and set against HSE06's band edges", "program": "VASP 6.6.1, with our DFT code for the band edges and the permittivity, and pydefect 0.10.1 for the correction", "known_error": "Seven anion vacancies' levels were 0.6 eV from measured ones on average; formation energies were 0.5 eV off for Schottky and Frenkel pairs, nearly all in halides, and a like calculation of neutral oxygen vacancies was 0.8 eV off."}, "notes": ["The remaining notes are on the crystal's structure and ground state.", "The gap in r²SCAN is typically 20 to 30% too narrow, by our tests."], "caution": "Some of these results are doubtful; see the notes after them.", "structure": {"cell": {"a": 9.079, "b": 11.556, "c": 9.392, "beta": 98.34}, "sites": [["Sr", "4e", 0, 0.1926, 0.25], ["S", "8f", 0.1006, 0.3307, 0.8845], ["S", "8f", 0.2389, 0.0534, 0.5778], ["O", "4e", 0, 0.6045, 0.25], ["O", "8f", 0.006, 0.2611, 0.9577], ["O", "8f", 0.1254, 0.0072, 0.1388], ["O", "8f", 0.1456, 0.4373, 0.9756], ["O", "8f", 0.1537, 0.3837, 0.3256], ["O", "8f", 0.1987, 0.1017, 0.4371], ["O", "8f", 0.2223, 0.2775, 0.8298]], "relaxed_in": "r²SCAN", "starting_structure": "a guess, made by putting other elements into another crystal's structure, and relaxing or resizing it with learned potentials"}, "values": {"stable_charges": null, "transition_levels": null, "formation_energy_with_fermi_level_at_valence_band_top_eV": null, "formation_energy_with_fermi_level_in_mid_gap_eV": null}, "ground_state": {"method": "r²SCAN", "program": "our DFT code", "energy_above_hull_meV_per_atom": 0, "magnetic_order": "none"}, "notes_on_the_results": {"notes": ["Charges from +2 to −4 were calculated, in a supercell of 108 atoms whose images lie 11.6 Å apart. There, at one mean-value k-point, away from Γ, VASP relaxed 15 defect structures with PBEsol, and then, with r²SCAN, the best at each charge that the defect held. A relaxation stops, often at its first step in the second functional, once it is predicted to gain under 4 meV more in the first or 8 meV in the second, and that gain is counted. One that runs out of steps may have up to 50 meV left. The size correction (after Kumagai and Oba) uses a static permittivity of 6.2 to 7.8 by axis. Of three sites it is on the one that is lowest at a charge of +2, by 0.01 and 0.70 eV in PBEsol. Its other charges were started only there, and on another site its levels may differ. Of the seven sites that O has, only three were calculated.", "The band edges are HSE06's, by our DFT code, 7.0 eV apart. Aligned by the mean electrostatic potential, HSE06's valence-band top lies 0.87 eV below r²SCAN's, and its conduction-band bottom 0.55 eV above r²SCAN's, whose gap is 5.63 eV with the supercell's settings. Unless it is said below, a deep level stays put while those edges move, so its depth changes by that edge's shift.", "The defect's levels aren't settled, since at a charge of −4 a run didn't finish or didn't settle.", "The study goes on without counting those runs of the defect, so none of the numbers below is settled. That leaves no calculated state at a charge of −4, though one there may be stable. It may lie far lower, so any formation energy below may be far too high, and any charge beyond those that were calculated is a guess. As the Fermi level rises through the gap, the defect's charge goes from 0 to −2, then −3. (0/−2) lies 3.81 eV above the valence-band top and 3.24 eV below the conduction-band bottom. It takes more than one electron at once (negative U), and there the charge −1 lies 0.42 eV higher. (−2/−3) lies 5.55 eV above the valence-band top and 1.49 eV below the conduction-band bottom.", "At a charge of 0, its nearest S (at first 1.42 Å away) moves about 0.1 Å inwards. At a charge of −2, one O atom nearby moves 2.6 Å, into the empty site (so that the vacancy is then on that atom's site), and then has 1 S at 1.48 Å. At a charge of −3, with one unpaired electron and 96% of the atoms' spin on one S and two O, one O atom nearby moves 2.9 Å, into the empty site (so that the vacancy is then on that atom's site), and then has 1 S at 1.45 Å.", "Formation energy, not settled: 0.55 eV with the Fermi level in mid-gap (0.55 eV at the valence-band top and −7.42 eV at the conduction-band bottom), under the conditions of growth that favour the defect most, with a chemical potential, counted from the element at 0 K, of −1.39 eV for O, in equilibrium with solid SrS₃O₁₀ (structure by analogy) and solid SO₂ from the Materials Project. Under the conditions that favour it least, it costs 0.29 eV more. Where the energy is below zero, the defect would form until it had moved the Fermi level.", "At a charge of −1 the defect can capture an electron from the conduction-band bottom, which frees 3.65 eV. Its luminescence isn't settled, since its levels aren't, so these numbers are only for information. The atoms then move, by 5.0 amu^½ Å in mass-weighted distance, and give 2.11 eV to phonons, so the emission peaks at 1.54 eV. Of that relaxation, 0.46 eV is the correction for the cell's size, mostly for the ions' polarisation beyond it. The motion and its forces are only those within the cell. By the forces that set off that motion, the phonons' mean energy is 83 meV, and so the Huang–Rhys factor is 25. That makes the band 0.98 eV wide at half its height in the cold, and 1.03 eV at 300 K. The two states' parabolas cross 0.28 eV up, which is the classical barrier to capture without light. Any error in HSE06's gap passes into these energies. This capture is at the level (−1/−2), 3.40 eV above the valence-band top and 3.65 eV below the conduction-band bottom. That isn't among the levels above, since the state at a charge of −1 misses being stable by 0.42 eV where it comes nearest. In that state, with one unpaired electron and 83% of the atoms' spin on one S and three O, one O atom nearby moves 2.7 Å, into the empty site (so that the vacancy is then on that atom's site), and then has 1 S at 1.44 Å.", "At a charge of −4 at least one starting structure didn't settle, or rearranged the whole cell, and is left out. At a charge of −3 the defect has more electrons than its kind usually holds. The extra electrons may be trapped on the host's atoms beside it, and no run shows whether they would be lower if trapped far away.", "At a charge of −2 and −3 the vacancy has moved from the site that is named to a neighbouring one, which may be of another kind. Only the nearest neighbours are listed, so longer bonds may be left out."]}, "run_times": {"this_property": ["Our DFT code, r²SCAN single point (36 atoms, 18 k-points): 24 s on 4 vCPUs (Intel Xeon).", "Our DFT code, HSE06 single point with band energies (36 atoms, 12 k-points, bands at 1 k-point): 69 s on 16 vCPUs (AMD EPYC).", "Our DFT code, r²SCAN single point with band energies (36 atoms, 45 k-points, bands at 4 k-points): 15 s on 16 vCPUs (Intel Xeon).", "Our DFT code, r²SCAN DFPT Γ-point phonons, permittivity and Born charges with their ground state (36 atoms, 18 k-points, further k-points of its own for the field's response): 98 s on 16 vCPUs (Intel Xeon).", "pydefect, finite-size charge corrections, 16 runs: 2 to 3 s each on 4 vCPUs (AMD EPYC), summing to 39 s.", "Its runs, timed or not, include those on the perfect crystal, and any on an element, but not those behind its hull of competing phases."]}}